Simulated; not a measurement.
{"formula": "YPtAg", "space_group": "P-1", "property": "optical response and colour of a metal", "method": {"name": "r²SCAN", "program": "dft", "known_error": "In our tests on 21 metals, its reflectance near 633 nm missed the measured one by 4 percentage points in the median, but by 19 to 28 in copper, TiN and AuAl₂, and in an earlier test by 38 in VN."}, "notes": ["The spectrum is that of independent particles, without local fields or spin–orbit coupling. The free electrons' damping isn't calculated, but taken as 0.1 eV. The transitions between bands are smeared by 0.1 eV, and their lifetimes, which would smooth peaks and dips, are left out.", "A reflectance is a flat surface's at normal incidence, and the colour is that of its mirror reflection in daylight. They and ε are means over polarisations. The film is free-standing and has that mean ε, and the sunlight is AM1.5G. The sphere is far smaller than the wavelength, and a value for a range is a mean over photon energy. The dip is the lowest clear local minimum from 390 to 750 nm, and its place is only rough.", "r²SCAN puts the filled d bands of Ag too high, so any transitions from them begin too low, in a true metal by some tenths of an eV.", "The lowest plasmon is taken as the first energy at which ε₁ rises through zero with an ε₂ under 2, or under 5 if that zero is sharp. The strongest peak of energy loss can lie far higher. Over 8 eV ε₁ often grazes zero, so the plasmon can be many eV wide, and another zero could have counted. Its energy hasn't been tested against measurement."], "values": {"unscreened_plasma_energy_of_free_electrons_eV": 3.71, "least_unscreened_plasma_energy_over_polarisations_eV": 3.35, "polarisation_of_plasmon_and_onset": "in the direction in which the crystal conducts best", "lowest_plasmon_eV": 10.89, "interband_onset_eV": null, "reflectance_percent": {"450 nm": 41, "550 nm": 40, "633 nm": 46, "650 nm": 48}, "permittivity_at_633_nm": {"ε1": -0.17, "ε2": 12}, "dip_in_reflectance": {"wavelength_nm": 560, "reflectance_percent": 40}, "interband_ε2": {"0.5 eV": 50, "0.75 eV": 35, "1 eV": 30, "1.25 eV": 25, "1.5 eV": 18, "2 eV": 12, "3 eV": 13, "5 eV": 7.6}, "plasmonic_quality_−ε1/ε2_at_633_nm": 0.01, "colour_CIELAB": {"L*": 70, "a*": 3, "b*": -1, "C*": 3}, "sunlight_absorbed_by_an_opaque_piece_percent": 46, "daylight_through_a_10_nm_film_percent": 36, "width_of_hyperbolic_range_eV": 0.0, "absorption_of_a_small_sphere_in_water_um2_per_um3": {"400 to 700 nm": 17, "700 to 1350 nm": 7.0}, "mean_interband_ε2_from_800_to_2500_nm": 30}, "structure": {"cell": {"a": 5.079, "b": 5.191, "c": 5.458, "alpha": 77.61, "beta": 86.54, "gamma": 60.97}, "sites": [["Y", "2i", 0.1918, 0.0871, 0.2104], ["Pt", "2i", 0.1496, 0.2532, 0.6868], ["Ag", "2i", 0.4759, 0.5911, 0.7318]], "relaxed_in": "r²SCAN", "starting_structure": "a calculated one from the Alexandria database"}, "ground_state": {"method": "r²SCAN", "program": "dft", "energy_above_hull_meV_per_atom": 91, "magnetic_order": "none"}, "notes_on_the_results": {"notes": ["The free electrons' plasma energy is 3.71 eV (4.1 at 11° from b, 3.7 at 23° from a and 3.3 at 15° from c). The plasmon is given for light polarised in the direction in which the crystal conducts best. That polarisation's ε₁ first rises through zero at 2.04 eV, but with an ε₂ of 8.1 that is too damped to count as a plasmon. The lowest zero that is sharp, or has little loss, is the plasmon at 10.89 eV.", "For light polarised in the direction in which the crystal conducts best, the ε₂ of the transitions between bands is already over 1 at 0.3 eV, the lowest energy that is looked at, so no onset is given. A clear window, in which it stays under 1 just above the plasmon, is looked for only where the plasmon lies under 5 eV.", "At 633 nm, by axis, ε is −2.7 + 12i at 55° from b, −0.48 + 7.7i at 25° from a and 2.7 + 17i at 20° from c. Depending on the polarisation, the reflectance runs from 39 to 51%, a contrast of 11 points by the unrounded values.", "The absorption of a small sphere of it in water has no strong, clear peak between 0.5 and 5 eV, but rises to 57 μm² per μm³ by 5 eV. The sphere's plasmon needs ε₁ near −3.5 and a small ε₂.", "From 2.94 eV to 5.95 eV, ε₁ is negative for one polarisation and positive for another, and that is the widest of several such stretches. But to count as hyperbolic it has to be larger in size than ε₂ in both, and no such range is 0.05 eV wide. Within that stretch it comes nearest at 3.40 eV, where ε is −4.0 + 14i at 25° from c and 3.2 + 12i at 18° from a."]}, "run_times": {"this_property": ["r²SCAN single point with independent-particle optics (6 atoms, 576 k-points, 105 bands, k·p interpolation between the k-points): 27 s on 16 vCPUs (AMD EPYC)."]}}